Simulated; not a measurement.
{"step": "HfBr4* → HfBr3* + Br*", "face": "HfN(100)", "about": "Part of a network of reactions for the thermal atomic layer deposition of HfN on itself. The slab was cut from the crystal at rev-vdW-DF2's lattice (a = 4.529 Å), and is 6.9 Å thick, with its lowest 50% of atoms held and Hf and N outermost. In rev-vdW-DF2 it had the lowest surface energy of 6 endings with the film's own formula, of 6 low-index faces that aren't polar, each in its smallest cell. In rev-vdW-DF2's tests of this slab with Cl, CO and an adatom, a finer k-mesh than the energies' moved an energy of adsorption by up to 0.02 eV (1.1%), a wider cell (where the site was the same) by 0.01 eV (0.6%), and more held layers by 0.07 eV (3.0%), where the percentages are of those energies' mean size. Its low work function can bring the program's warning of density in the vacuum, but 7.5 Å more vacuum moved the energies of NH₃, NH₂ and Br by at most 0.001 eV (0.1% of their binding). Vibrations are taken on a rigid slab, so by the reduced mass the stretch of a bond to one of its N, other than H's, can be a quarter or more too low.", "method": "Plane-wave PAW DFT in our DFT code. rev-vdW-DF2 made the structures and vibrations, from starts that learned potentials proposed, and r²SCAN+rVV10, optB88-vdW and RPBE are single points on those structures. optB88-vdW is close kin to rev-vdW-DF2, so their agreement shows little, and RPBE has no dispersion, so it binds large fragments too weakly. A star marks what is adsorbed. Each fragment is alone in its cell on a clean face, where a film that grows is crowded and rough. Energies are electronic, with no zero-point energy unless they say so. The slab is Hf40N40, with its lowest 40 atoms held, in a cell of 1.03 nm² by 22.5 Å, with a dipole correction. Its k-mesh is 2×2 shifted for structures and 3×3 for energies, which are extrapolated from a Gaussian smearing of 0.2 eV. Each energy had a search for lower electronic states. rev-vdW-DF2's also tested for a magnet, and the other methods have spin only where it found one. Wavenumbers are with the slab held still, so by the reduced mass the stretch of a bond to one of its atoms is too low, by up to about half where that atom is much the lighter. Reactants and products are each at their lowest found, and apart, from runs that aren't among those timed here. For a metal complex that any cycle doses, a whole silane, H2, O2, O3 and N2O, that is only among the forms in which it lands from the gas. Free molecules and solids were relaxed in rev-vdW-DF2 too, in cells and meshes of their own, and each method has one cutoff for them and the slab. Atoms count as bonded within 1.22 times the sum of their covalent radii plus 0.1 Å, and hollows of different stacking aren't told apart.", "search": "The learned potential PET-MAD began 18 scans and 40 guesses with the bonds half made, and refined the lowest, which it also tried at 24 other places. Another learned potential climbed from 32 copies of the lowest tops. DFT tried 2 of the lowest paths, and a lower one may exist. Moves between sites and conformers are taken to be faster than the step. One calculator jumped between all these structures, which is the likely cause of any warning on its trajectory's energy.", "known_errors": ["Against 15 barriers of small molecules on Ru, Rh, Ir and NiAl, derived from measurements (three are those of functionals that match molecular beams, one of them RPBE), the mean absolute error was 0.41 eV (46% of the mean size) in rev-vdW-DF2, 0.50 (55%) in r²SCAN+rVV10, 0.35 (39%) in optB88-vdW and 0.16 (18%) in RPBE. On average rev-vdW-DF2 put the 7 from the gas 0.56 eV (77%) too low, the 5 splittings on the surface 0.29 eV (31%) too low and the 3 recombinations 0.28 eV (22%) too high. In rev-vdW-DF2, 29 differences between them of over 0.2 eV (0.87 on average) were 58% off, and 86% had the right sign. So rev-vdW-DF2 missed our pass mark (0.2 eV and 25%, with differences under 50% off and 85% right in sign). RPBE met it. Trends between faces are barely tested. No measured case had a halogen, a precursor or a large ligand, or was on Mo or a silicide.", "In all 26 whole reactions that were checked against tabulated enthalpies (of metal halides, carbonyls and RuO₄), all four methods put the way from the gaseous precursor to the film too far uphill, by a mean 1.6 to 1.9 eV a molecule (47% to 57% of the mean size). Their spread doesn't show this error, and how it's shared among the steps is unknown.", "A random 162 steps were searched again on PET-MAD alone, about three times as hard and from another seed. In rev-vdW-DF2 its top was over 0.1 eV lower (about 14% of a typical barrier) in 24, and that much higher in 11. Only 10 of the lower ones were converged saddles that lead to the products, and those were at most 0.5 eV lower.", "As a test of the program alone, VASP made r²SCAN+rVV10 single points on the same structures for 1099 steps of smaller fragments without spin. Its barriers differed from our DFT code's by a mean 0.004 eV (0.6% of their mean size), and by at most 0.03."], "outcome": "The top is a saddle that was converged on DFT's forces, with a negative curvature along its mode. DFT relaxations from its two sides gave the structures before and after it. Those could stop at 0.05 eV/Å, so either may be a shelf and no true minimum.", "top_above_the_reactants_eV": {"rev-vdW-DF2": 0.99, "r²SCAN+rVV10": 0.91, "optB88-vdW": 0.94, "RPBE": 0.91, "range": "0.08 eV, 9% of their mean size (0.08 eV without RPBE)"}, "top_above_the_free_molecule_eV": {"rev-vdW-DF2": -3.5, "r²SCAN+rVV10": -4.24, "optB88-vdW": -3.71, "RPBE": -1.7, "range": "2.54 eV, 77% of their mean size (0.74 eV without RPBE)", "signs": "agree"}, "reaction_energy_eV": {"rev-vdW-DF2": 0.69, "r²SCAN+rVV10": 0.51, "optB88-vdW": 0.62, "RPBE": 0.38, "range": "0.31 eV, 56% of their mean size (0.18 eV without RPBE)", "signs": "agree"}, "rates": {"about": "By transition-state theory, at kT/h over the highest in free energy of the top and the two sides, with no tunnelling, diffusion or count of equivalent paths. Where two fragments meet, a constant is per site, and is to be multiplied by both coverages. The adsorbate's atoms vibrate harmonically on a rigid slab, with imaginary modes and those under 50 cm⁻¹ raised to that, which understates the entropy of what is loosely bound.", "°C": [200, 300, 400], "forward": {"rev-vdW-DF2_zero_point_change_to_the_top_eV": -0.01, "rev-vdW-DF2_prefactor_over_the_top_at_300_°C_per_s": "6.6e+12", "log10_rate_constant_per_s": {"rev-vdW-DF2": [2.5, 4.3, 5.6], "r²SCAN+rVV10": [3.2, 4.9, 6.1], "optB88-vdW": [3.0, 4.7, 5.9], "RPBE": [3.2, 4.9, 6.1], "range": [0.7, 0.6, 0.5], "range_without_RPBE": [0.7, 0.6, 0.5]}}, "backward": {"rev-vdW-DF2_zero_point_change_to_the_top_eV": 0.0, "rev-vdW-DF2_prefactor_over_the_top_at_300_°C_per_s": "9.9e+11", "log10_rate_constant_per_s": {"rev-vdW-DF2": [8.8, 9.4, 9.8], "r²SCAN+rVV10": [7.8, 8.5, 9.0], "optB88-vdW": [8.7, 9.3, 9.7], "RPBE": [6.3, 7.3, 8.0], "range": [2.5, 2.1, 1.8], "range_without_RPBE": [1.0, 0.9, 0.8]}}, "from_the_gas": {"about": "Of an ideal gas that is trapped at every collision, and then either leaves or takes this step, on 15 sites a nm².", "collisions_per_site_and_s_at_10_Pa": [3600.0, 3300.0, 3000.0], "log10_chance_per_collision": {"rev-vdW-DF2": [0.0, 0.0, 0.0], "r²SCAN+rVV10": [0.0, 0.0, 0.0], "optB88-vdW": [0.0, 0.0, 0.0], "RPBE": [0.0, 0.0, 0.0], "range": [0.0, 0.0, 0.0], "range_without_RPBE": [0.0, 0.0, 0.0]}}}, "in_rev-vdW-DF2": {"apart": {"HfBr4*": "Hf to 4 Hf and 1 N; Br to 1 Hf (×4)", "HfBr3*": "Hf to 4 Hf and 1 N; Br to 1 Hf (×3)", "Br*": "Br to 1 Hf"}, "along_the_path": {"before": {"eV_against_the_top_on_the_structures_mesh": -0.95, "parting_Hf1–Br2_Å": 2.66, "bonded": "Hf to 4 Hf and 1 N; Br to 1 Hf (×4)"}, "top": {"eV_against_the_top_on_the_structures_mesh": 0.0, "parting_Hf1–Br2_Å": 3.88, "bonded": "Hf to 4 Hf and 1 N; Br to 2 Hf; Br to 1 Hf (×3)"}, "after": {"eV_against_the_top_on_the_structures_mesh": -0.17, "parting_Hf1–Br2_Å": 5.18, "bonded": "Hf to 4 Hf and 1 N; Br to 1 Hf (×4)"}}, "at_the_top": {"bonds_to_the_slab_Å": {"Hf1–N(s)": [2.11], "Hf1–Hf(s)": [3.11, 3.13, 3.15, 3.18], "Br2–Hf(s)": [2.79, 3.05], "Br3–Hf(s)": [2.79], "Br4–Hf(s)": [2.75], "Br5–Hf(s)": [2.78]}, "own_bonds_Å": {"Hf1–Br3": 2.63, "Hf1–Br4": 2.69, "Hf1–Br5": 2.62}, "bader_charge_e": -1.11, "bader_charges_e": {"Hf1": 1.51, "Br2": -0.68, "Br3": -0.65, "Br4": -0.65, "Br5": -0.64}, "work_function_eV": {"clean": 2.87, "with_it": 3.87}, "d_band_centre_of_the_bonded_atoms_when_clean_eV": 1.44, "moment_of_the_cell_μB": 0.46, "largest_move_of_a_slab_atom_Å": 0.19, "wavenumbers_cm-1": "38i 41 45 56 66 70 80 105 108 116 135 144 160 183 202", "structure_Å": "Hf1 0.00 0.00 2.12; Br2 2.75 2.72 2.47; Br3 -2.19 1.31 2.76; Br4 -1.26 -2.29 2.72; Br5 2.29 -1.10 2.74; Hf(s) -2.10 1.05 -0.02; Hf(s) 1.03 2.08 0.03; Hf(s) 2.01 -1.02 -0.03; Hf(s) -1.08 -2.05 -0.02; N(s) -0.05 0.01 0.01; Hf(s) 3.99 3.04 -0.02"}}, "run_times": ["a search for a fragment's poses with the learned potential PET-MAD (85 atoms): 512 s on 16 vCPUs (AMD EPYC).", "a search for a step's saddles with the learned potential PET-MAD (85 atoms): 420 s on 16 vCPUs (Intel Xeon).", "rev-vdW-DF2 search for a saddle and its ends in our DFT code, with the learned potential PET-MAD choosing the steps, 2 runs (85 atoms): 1,367 to 2,748 s each on 16 vCPUs (AMD EPYC, Intel Xeon).", "rev-vdW-DF2 relaxation of a slab in our DFT code (80 atoms): 41 s on 16 vCPUs (AMD EPYC).", "rev-vdW-DF2 single point on a slab in our DFT code, with a search for lower electronic states, 3 runs (80 to 85 atoms): 29 to 672 s each on 16 vCPUs (AMD EPYC).", "r²SCAN+rVV10 single point on a slab in our DFT code, with a search for lower electronic states, 2 runs (80 to 85 atoms): 399 to 988 s each on 16 vCPUs (AMD EPYC, Intel Xeon).", "optB88-vdW single point on a slab in our DFT code, with a search for lower electronic states, 2 runs (80 to 85 atoms): 164 to 581 s each on 16 vCPUs (AMD EPYC, Intel Xeon).", "RPBE single point on a slab in our DFT code, with a search for lower electronic states, 2 runs (80 to 85 atoms): 51 to 371 s each on 16 vCPUs (AMD EPYC, Intel Xeon).", "searches for saddles and their ends with a learned potential, and not DFT (85 atoms): 23 s on one shared H100.", "rev-vdW-DF2 force constants of an adsorbate by finite differences in our DFT code (85 atoms): 1,127 s on 16 vCPUs (Intel Xeon)."]}